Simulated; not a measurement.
{"material": "AlN with Mg on 16.7% of the cation sites and V on 8.33% of the cation sites, stress-free", "series": ["AlN with 8 Mg on cation sites and 4 X on cation sites, in a cell of 48 formula units, stress-free: the element X changes", "AlN with 2n Mg on cation sites and n V on cation sites, in a cell of 48 formula units, stress-free: the number n changes", "AlN with 8 X on cation sites and 4 V on cation sites, in a cell of 48 formula units, stress-free: the element X changes"], "method": "Plane-wave PAW DFT in our DFT code, with static nuclei, in a neutral periodic cell of 48 formula units, Al36Mg8V4N48. Structures were searched with the learned potential PET-MAD, which also proposed the steps, and relaxed on r²SCAN+rVV10's forces at the k-point (¼, ¼, ¼). Values in r²SCAN, PBEsol and LDA are each relaxed again in that functional, on its own lattice, and HSE06's are single points on the r²SCAN+rVV10 structures. Energies, gaps and charges are taken on four k-points that include Γ, after a search for lower electronic states, which also tries spin in the main method, and in the others if the gap is narrow. A gap is between the last filled and the first empty level there, a defect's included. The smooth cutoff is centred at 570 eV, or 510 eV in HSE06. The cell's size and c/a are free, and it keeps its hexagonal or cubic shape. The cations are in one fixed quasi-random arrangement. Coordinations are Hoppe's effective ones, with their weighted bond lengths. The layered structure is the wurtzite's own cell, relaxed with each column's mean buckling held at zero, so it needn't be a minimum. Rock salt and zinc blende have a quasi-random arrangement of their own. Two cells' levels are lined up by the mean electrostatic potential at their N atoms. There is no vibrational, surface or interface energy.", "known_errors": ["The checks against measurements give mean differences, for r²SCAN+rVV10 unless another method is named. Our marks were set beforehand. A value's is in brackets, and changes between compositions or stresses have to be within 50% of their size, with 80% going the right way.", "The lattice constant a, against AlScN and GaScN films: 0.8% off on 13 values (mark 1%); the changes are 31% off; 9 of 9 go the right way. This met our marks.", "The ratio c/a, against AlScN, AlBN, GaScN and ZnMgO films: 0.9% off on 20 values (mark 1.5%); the changes are 33% off; 12 of 12 go the right way. This met our marks.", "The HSE06 gap, against AlScN, AlBN, AlYN and ZnMgO films: 12% off on 13 values (mark 10%); the changes are 39% off; 7 of 8 go the right way. This missed our marks.", "The dopant's share past which rock salt is lower than wurtzite, against where it first appears in films: 33% off on 4 values (mark 25%). This missed our marks. It's 49% against 35 to 40% in AlScN, 37% against 58% in ZnMgO, and 19% against 30% in AlCrN.", "Other dopants weren't checked, nor the effects of vacancies or strain.", "VASP's r²SCAN+rVV10 differs by 1% on 7 energies (of 339 meV per formula unit on average).", "In undoped crystals, on 33 energies (of 350 meV per formula unit on average), the differences from the RPA are 3% for r²SCAN+rVV10, 5% for r²SCAN, 9% for PBEsol, 6% for LDA and 4% for HSE06.", "A doped cell's stress-free phases are searched twice, the second time harder. So a lower form may remain.", "Another quasi-random arrangement of the dopants changed 36 energies between phases by 5% on average, and 27 meV per formula unit at most."], "doubts": ["Some of these results are doubtful; see the notes after them."], "energy_over_the_wurtzite_phase_meV_per_formula_unit": {"layered hexagonal (held flat)": {"r²SCAN+rVV10": 137.0, "r²SCAN": 148.4, "PBEsol": 107.3, "LDA": 96.5, "HSE06": 148.8, "methods_agree_on_the_sign": "yes"}, "rock salt": {"r²SCAN+rVV10": 197.5, "r²SCAN": 239.9, "PBEsol": 119.0, "LDA": 96.8, "HSE06": 211.2, "methods_agree_on_the_sign": "yes"}, "zinc blende": {"r²SCAN+rVV10": 108.3, "r²SCAN": 108.4, "PBEsol": 99.9, "LDA": 102.2, "HSE06": 113.7, "methods_agree_on_the_sign": "yes"}}, "lowest_of_these": {"r²SCAN+rVV10": "wurtzite", "r²SCAN": "wurtzite", "PBEsol": "wurtzite", "LDA": "wurtzite", "HSE06": "wurtzite"}, "changes": {"from": "AlN, stress-free", "the layered hexagonal (held flat) phase's energy over the wurtzite phase's, in meV per formula unit": {"r²SCAN+rVV10": -80.4, "r²SCAN": -79.0, "PBEsol": -77.4, "LDA": -84.7, "HSE06": -67.1, "methods_agree_on_the_sign": "yes"}, "the rock salt phase's energy over the wurtzite phase's, in meV per formula unit": {"r²SCAN+rVV10": -103.4, "r²SCAN": -102.3, "PBEsol": -89.7, "LDA": -97.2, "HSE06": -79.2, "methods_agree_on_the_sign": "yes"}, "the zinc blende phase's energy over the wurtzite phase's, in meV per formula unit": {"r²SCAN+rVV10": 60.4, "r²SCAN": 60.1, "PBEsol": 55.4, "LDA": 57.1, "HSE06": 61.4, "methods_agree_on_the_sign": "yes"}, "the wurtzite phase's gap, in eV": {"r²SCAN+rVV10": -3.86, "r²SCAN": -3.86, "PBEsol": -3.26, "LDA": -3.59, "HSE06": -3.65, "methods_agree_on_the_sign": "yes"}, "the wurtzite phase's last filled and first empty levels, in eV": {"HSE06": [0.86, -2.79]}}, "phases": {"wurtzite": {"search": "PET-MAD relaxed 51 starts, of which 51 kept this phase, and r²SCAN+rVV10 refined 2.", "r²SCAN+rVV10": {"a_A": 3.154, "c_A": 5.005, "c_over_a": 1.587, "mean_u": 0.3833, "least_and_most_buckling_of_a_column_A": [0.4, 0.71], "volume_per_cation_site_A3": 21.56, "by_element": {"Al": {"coordination": 3.9, "bond_A": 1.889, "bader_charge_e": 2.5}, "Mg": {"coordination": 3.9, "bond_A": 2.036, "bader_charge_e": 1.7}, "V": {"coordination": 3.9, "bond_A": 1.818, "bader_charge_e": 2.0}, "N": {"coordination": 3.8, "bond_A": 1.898, "bader_charge_e": -2.32}}}, "r²SCAN": {"a_A": 3.158, "c_A": 5.014}, "PBEsol": {"a_A": 3.163, "c_A": 5.012}, "LDA": {"a_A": 3.137, "c_A": 4.969}, "gap_eV": {"r²SCAN+rVV10": 1.03, "r²SCAN": 1.04, "PBEsol": 0.85, "LDA": 0.83, "HSE06": 1.98}}, "layered hexagonal (held flat)": {"r²SCAN+rVV10": {"a_A": 3.339, "c_A": 4.154, "c_over_a": 1.244, "mean_u": 0.5, "least_and_most_buckling_of_a_column_A": [0.0, 0.0], "volume_per_cation_site_A3": 20.05, "by_element": {"Al": {"coordination": 4.7, "bond_A": 1.951, "bader_charge_e": 2.52}, "Mg": {"coordination": 4.9, "bond_A": 2.063, "bader_charge_e": 1.71}, "V": {"coordination": 4.4, "bond_A": 1.89, "bader_charge_e": 2.01}, "N": {"coordination": 4.6, "bond_A": 1.959, "bader_charge_e": -2.34}}}, "r²SCAN": {"a_A": 3.343, "c_A": 4.16}, "PBEsol": {"a_A": 3.349, "c_A": 4.16}, "LDA": {"a_A": 3.322, "c_A": 4.119}, "gap_eV": {"r²SCAN+rVV10": 0.17, "r²SCAN": 0.18, "PBEsol": 0.08, "LDA": 0.06, "HSE06": 0.89}, "last_filled_and_first_empty_levels'_shifts_from_the_wurtzite_phase_eV": {"HSE06": [0.59, -0.5]}}, "rock salt": {"search": "PET-MAD relaxed 51 starts, of which 51 kept this phase, and r²SCAN+rVV10 refined 2.", "r²SCAN+rVV10": {"a_A": 4.093, "volume_per_cation_site_A3": 17.14, "by_element": {"Al": {"coordination": 5.8, "bond_A": 2.026, "bader_charge_e": 2.54}, "V": {"coordination": 4.7, "bond_A": 1.926, "bader_charge_e": 2.03}, "Mg": {"coordination": 5.9, "bond_A": 2.118, "bader_charge_e": 1.71}, "N": {"coordination": 5.7, "bond_A": 2.03, "bader_charge_e": -2.36}}}, "r²SCAN": {"a_A": 4.098}, "PBEsol": {"a_A": 4.101}, "LDA": {"a_A": 4.064}, "gap_eV": {"r²SCAN+rVV10": 0.77, "r²SCAN": 0.81, "PBEsol": 0.59, "LDA": 0.51, "HSE06": 1.5}, "last_filled_and_first_empty_levels'_shifts_from_the_wurtzite_phase_eV": {"HSE06": [0.24, -0.24]}}, "zinc blende": {"search": "PET-MAD relaxed 51 starts, of which 51 kept this phase, and r²SCAN+rVV10 refined 2.", "r²SCAN+rVV10": {"a_A": 4.427, "volume_per_cation_site_A3": 21.69, "by_element": {"Al": {"coordination": 3.9, "bond_A": 1.89, "bader_charge_e": 2.49}, "V": {"coordination": 3.9, "bond_A": 1.818, "bader_charge_e": 1.99}, "Mg": {"coordination": 3.8, "bond_A": 2.037, "bader_charge_e": 1.69}, "N": {"coordination": 3.7, "bond_A": 1.897, "bader_charge_e": -2.31}}}, "r²SCAN": {"a_A": 4.433}, "PBEsol": {"a_A": 4.437}, "LDA": {"a_A": 4.4}, "gap_eV": {"r²SCAN+rVV10": 0.14, "r²SCAN": 0.15, "PBEsol": 0.07, "LDA": 0.05, "HSE06": 0.92}, "last_filled_and_first_empty_levels'_shifts_from_the_wurtzite_phase_eV": {"HSE06": [0.54, -0.51]}}}, "r²SCAN+rVV10_structure_of_the_wurtzite_phase": {"cell_A": [[9.462, 0.0, 0.0], [0.0, 10.926, 0.0], [0.0, 0.0, 10.011]], "fractional_positions": {"Al": "0.9993 0.9999 0.9986; 0.1608 0.2515 0.9983; 0.9983 0.1640 0.2480; 0.1585 0.4131 0.2522; 0.9983 0.0003 0.5002; 0.1626 0.2511 0.4950; 0.9956 0.1655 0.7521; 0.1598 0.4182 0.7547; 0.9977 0.5000 0.0004; 0.0019 0.6598 0.2544; 0.1670 0.9230 0.2558; 0.9962 0.4955 0.5025; 0.1601 0.7531 0.4979; 0.9948 0.6629 0.7520; 0.1623 0.9233 0.7575; 0.3339 0.1699 0.2561; 0.5012 0.4124 0.2558; 0.5015 0.2486 0.4930; 0.3326 0.4975 0.9992; 0.5052 0.7509 0.9898; 0.5014 0.9259 0.2573; 0.5033 0.7529 0.4967; 0.5031 0.9197 0.7533; 0.8306 0.2467 0.9998; 0.6680 0.1639 0.2526; 0.6700 0.9986 0.4999; 0.8341 0.2494 0.4996; 0.6718 0.1629 0.7509; 0.8336 0.4151 0.7510; 0.6680 0.5024 0.9939; 0.8365 0.7502 0.9927; 0.8328 0.9221 0.2531; 0.6725 0.4927 0.5049; 0.8389 0.7530 0.5000; 0.6732 0.6649 0.7511; 0.8352 0.9169 0.7529", "Mg": "0.1607 0.7530 0.9932; 0.3341 0.0001 0.9993; 0.5060 0.2523 0.0007; 0.3326 0.0022 0.4925; 0.5035 0.4167 0.7552; 0.3310 0.4951 0.4941; 0.6689 0.9999 0.9985; 0.8381 0.4115 0.2489", "V": "0.3317 0.1679 0.7448; 0.3319 0.6687 0.2513; 0.3328 0.6672 0.7504; 0.6680 0.6680 0.2482", "N": "0.0006 0.9963 0.1914; 0.1671 0.2494 0.1878; 0.9993 0.1644 0.4397; 0.1523 0.4126 0.4376; 0.9988 0.0016 0.6893; 0.1656 0.2524 0.6903; 0.9997 0.1685 0.9403; 0.1658 0.4180 0.9428; 0.0107 0.5056 0.1861; 0.1747 0.7462 0.2049; 0.9992 0.6636 0.4433; 0.1531 0.9110 0.4415; 0.0002 0.4992 0.6930; 0.1691 0.7495 0.6933; 0.9891 0.6586 0.9369; 0.1567 0.9237 0.9377; 0.3338 0.0022 0.2089; 0.5010 0.2500 0.2055; 0.3301 0.1811 0.4424; 0.5130 0.4148 0.4423; 0.3327 0.0042 0.7028; 0.4959 0.2368 0.6877; 0.3228 0.1783 0.9186; 0.5000 0.4308 0.9574; 0.3310 0.5069 0.1997; 0.4980 0.7484 0.1910; 0.3335 0.6784 0.4301; 0.5124 0.9099 0.4430; 0.3188 0.5151 0.7007; 0.4980 0.7440 0.6871; 0.3416 0.6613 0.9302; 0.5002 0.9048 0.9338; 0.6667 0.9974 0.2041; 0.8329 0.2367 0.1877; 0.6691 0.1642 0.4453; 0.8339 0.4150 0.4511; 0.6690 0.9963 0.6900; 0.8351 0.2500 0.6896; 0.6764 0.1711 0.9308; 0.8328 0.4163 0.9449; 0.6578 0.5169 0.1930; 0.8315 0.7457 0.1942; 0.6689 0.6646 0.4314; 0.8353 0.9147 0.4419; 0.6780 0.5064 0.6905; 0.8338 0.7507 0.6878; 0.6697 0.6680 0.9413; 0.8449 0.9094 0.9387"}}, "notes_on_the_results": {"doubts": ["In r²SCAN+rVV10 the zinc blende phase has almost no gap, for which these k-points are few."]}, "run_times": ["one phase's search with PET-MAD, and its r²SCAN+rVV10 relaxations in our DFT code, 6 runs (96 atoms): 121 to 348 s each on 8 vCPUs (AMD EPYC, Intel Xeon).", "one route's r²SCAN+rVV10 relaxations and elastic bands in our DFT code, with starts and steps from PET-MAD (96 atoms): 912 s on 8 vCPUs (Intel Xeon).", "r²SCAN+rVV10 single points in our DFT code, with a search for lower electronic states and Bader charges (96 atoms): 1,552 s on 8 vCPUs (Intel Xeon).", "the phases, bands and saddle relaxed again in r²SCAN, in our DFT code, with steps from PET-MAD (96 atoms): 413 s on 8 vCPUs (AMD EPYC).", "r²SCAN single points in our DFT code, with a search for lower electronic states (96 atoms): 1,286 s on 8 vCPUs (Intel Xeon).", "the phases, bands and saddle relaxed again in PBEsol, in our DFT code, with steps from PET-MAD (96 atoms): 840 s on 8 vCPUs (AMD EPYC).", "PBEsol single points in our DFT code, with a search for lower electronic states (96 atoms): 725 s on 8 vCPUs (AMD EPYC).", "the phases, bands and saddle relaxed again in LDA, in our DFT code, with steps from PET-MAD (96 atoms): 500 s on 8 vCPUs (Intel Xeon).", "LDA single points in our DFT code, with a search for lower electronic states (96 atoms): 590 s on 8 vCPUs (Intel Xeon).", "HSE06 single points in our DFT code, with a search for lower electronic states (96 atoms): 128 s on one H100."]}